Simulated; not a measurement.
{"formula": "La2Mg4CoRh", "space_group": "Amm2", "property": "relaxed structure and formation energy", "method": {"name": "r²SCAN", "program": "dft", "known_error": "On magnetic metals in our tests, it missed measured formation enthalpies by 0.08 eV per atom and volumes by 2% on average. Its competing phases and elements may have used any of our builds. Put on one zero, their energies agreed within 0.13 meV per atom in nine of ten, but about one magnetic run in fifty ended in another state."}, "notes": ["A learned potential took the relaxation's first steps, and DFT finished it. No distortion of lower symmetry was looked for, except any that an order of spins or orbitals brings, so the crystal may be unstable against one.", "The hull is built from a list of measured and predicted phases of these elements, in the same method. Most of those were relaxed by a learned potential and then loosely by DFT, which in a few left the potential's cell as it was.", "In our tests the cohesive energies of 22 transition metals missed by 0.4 eV per atom on average, and a compound carries its elements' errors in proportion.", "The states at the Fermi level are averaged over about 0.1 eV.", "A label such as La1 counts that element's sites, in the structure's order.", "Our list of phases has no other structure of this formula, so none was compared.", "r²SCAN puts the magnetic metals Cr, Fe and Co too low in energy beside many of their compounds, so one that has been made can seem unstable, most of all where that element is among its competing phases. In our tests, the formation energies of CoSb, Co₂P, Zr₂Co, HfCo₂, FeGe, FeSi and Cr₃Si lay about 0.1 to 0.2 eV per atom above measured ones, but those of Pt's alloys with Cr or Fe (CrPt₃, FePt, FePt₃ and Fe₃Pt) lay about as far below.", "r²SCAN can give a metal moments that are too large, or that the real one lacks, and can choose the wrong order."], "caution": "Some of these results are doubtful; see the notes after them.", "structure": {"cell": {"a": 8.625, "b": 4.142, "c": 10.355}, "sites": [["La", "2a", 0, 0, 0], ["La", "2b", 0.5, 0, 0.1246], ["Mg", "4c", 0.1969, 0, 0.7171], ["Mg", "4c", 0.3071, 0, 0.4049], ["Co", "2a", 0, 0, 0.2857], ["Rh", "2b", 0.5, 0, 0.8333]], "relaxed_in": "r²SCAN", "before_relaxation": {"source": "a calculated one from the Open Quantum Materials Database", "space_group": "Amm2", "cell": {"a": 8.461, "b": 4.178, "c": 10.24}, "sites": [["La", "2a", 0, 0, 0], ["La", "2b", 0.5, 0, 0.1237], ["Mg", "4c", 0.191, 0, 0.7175], ["Mg", "4c", 0.3022, 0, 0.406], ["Co", "2a", 0, 0, 0.2887], ["Rh", "2b", 0.5, 0, 0.8375]]}}, "values": {"formation_energy_eV_per_atom": -0.245, "energy_above_hull_meV_per_atom": 64, "cohesive_energy_eV_per_atom": 3.35, "band_gap_eV": 0.0, "states_at_fermi_level_per_eV_per_atom": 0.59, "unenhanced_sommerfeld_coefficient_mJ_per_K2_per_mol_of_atoms": 1.38, "density_g_per_cm3": 4.82, "volume_Å3_per_atom": 23.12, "magnetic_order": "ferromagnetic", "kind_of_order_is_decided_in_this_method": false, "net_moment_μB_per_formula_unit": 1.43, "dimensions_of_bonding": 3, "is_polar": true, "nearest_neighbours_Å": {"Mg–Rh": 2.76, "Mg–Co": 2.77, "La–Co": 2.96, "La–Rh": 2.99}, "neighbours": {"La1": "3 Co (1 at 2.96 and 2 at 3.04 Å) and 10 Mg (2 at 3.39 and 8 at 3.50 Å)", "La2": "3 Rh (2 at 2.99 and 1 at 3.02 Å) and 10 Mg (2 at 3.35, 4 at 3.47 and 4 at 3.50 Å)", "Mg1": "2 Co at 2.77 Å, 1 Rh at 2.88 Å, 4 Mg (2 at 3.00, 1 at 3.37 and 1 at 3.40 Å) and 5 La (1 at 3.39, 2 at 3.47 and 2 at 3.50 Å)", "Mg2": "2 Rh at 2.76 Å, 1 Co at 2.92 Å, 4 Mg (2 at 3.00, 1 at 3.33 and 1 at 3.37 Å) and 5 La (1 at 3.35 and 4 at 3.50 Å)", "Co": "6 Mg (4 at 2.77 and 2 at 2.92 Å) and 3 La (1 at 2.96 and 2 at 3.04 Å)", "Rh": "6 Mg (4 at 2.76 and 2 at 2.88 Å) and 3 La (2 at 2.99 and 1 at 3.02 Å)"}, "lowest_mixture_of_other_formulas": [{"formula": "LaMg3", "space_group": "Fm-3m", "share_of_atoms": 0.5, "formation_energy_eV_per_atom": -0.152, "structure_is_from": "the Materials Project"}, {"formula": "LaMgRh", "space_group": "Pnma", "share_of_atoms": 0.375, "formation_energy_eV_per_atom": -0.62, "structure_is_from": "the Materials Project"}, {"formula": "Co", "share_of_atoms": 0.125}], "energy_above_that_mixture_meV_per_atom": 64}, "notes_on_the_results": {"notes": ["Another state ties with parallel spins, which are shown by convention.", "The formation energy is relative to double hcp La, hcp Mg, ferromagnetic fcc Co (lower in r²SCAN than its usual form) and fcc Rh.", "The magnetic order is undecided, since the lowest states are too close to rank with confidence."]}, "run_times": {"relaxation_and_ground_state": ["The learned potential PET-OMat, first guess at the structure, which DFT may not use (8 atoms): 9 s on 4 vCPUs (AMD EPYC).", "r²SCAN single point, 5 runs (8 atoms): from 16 s (72 k-points, spin-polarised) to 39 s (288 k-points, spin-polarised, light settings) on 4 vCPUs (AMD EPYC), summing to 2.3 min.", "r²SCAN single point, 10 runs (spin-polarised): from 21 s (16 atoms, 160 k-points, light settings) to 68 s (32 atoms, 60 k-points, light settings) on 16 vCPUs, summing to 6.3 min.", "r²SCAN relaxation (8 atoms, 240 k-points, spin-polarised, 7 steps): 26 s on 16 vCPUs (AMD EPYC).", "r²SCAN single point with band energies (8 atoms, 576 k-points, bands at 204 k-points, spin-polarised): 36 s on 16 vCPUs (AMD EPYC).", "Together these used 2.1 vCPU-hours."]}}